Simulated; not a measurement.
{"material": "GaN with Mg on 6.25% of the cation sites and Mo on 2.08% of the cation sites, stress-free", "series": ["GaN with 3n Mg on cation sites and n Mo on cation sites, in a cell of 48 formula units, stress-free: the number n changes"], "method": "Plane-wave PAW DFT in our DFT code, with static nuclei, in a neutral periodic cell of 48 formula units, Ga44Mg3MoN48. Structures were searched with the learned potential PET-MAD, which also proposed the steps, and relaxed on r²SCAN+rVV10's forces at the k-point (¼, ¼, ¼). Values in r²SCAN, PBEsol and LDA are each relaxed again in that functional, on its own lattice, and HSE06's are single points on the r²SCAN+rVV10 structures. Energies, gaps and charges are taken on four k-points that include Γ, after a search for lower electronic states, which also tries spin in the main method, and in the others if the gap is narrow. A gap is between the last filled and the first empty level there, a defect's included. The smooth cutoff is centred at 570 eV, or 510 eV in HSE06. The cell's size and c/a are free, and it keeps its hexagonal shape. The cations are in one fixed quasi-random arrangement. Coordinations are Hoppe's effective ones, with their weighted bond lengths. The dopants' and vacancies' sites aren't searched again in the reversed state, so it can differ in energy. Uniform reversal is a climbing elastic band on which the columns of atoms along c are held in step. The atoms are otherwise free. A barrier is its top over the starting state. That top wasn't tested for a second unstable direction, so a lower way may lie beside it. The polarisation is half the charge that a reversal moves along c, by Berry phases. Those phases, and the images' and the reversed state's energies, are at (¼, ¼, ¼). The steepest slope is the field along c at which the band's own path would run downhill throughout. Nothing is relaxed in a field, so it only estimates the intrinsic coercive field. Real films switch by nuclei and moving walls, at lower fields. The free path holds no atoms, and its barrier depends on the cell's size. It was searched with PET-MAD, on which its way between the saddles rests. The other methods have only the saddle that is highest in the main one.", "known_errors": ["The checks against measurements give mean differences, for r²SCAN+rVV10 unless another method is named. Our marks were set beforehand. A value's is in brackets, and changes between compositions or stresses have to be within 50% of their size, with 80% going the right way.", "The polarisation, against the remanent one of AlScN, AlBN, AlYN, AlGdN, GaScN and ZnMgO films: 7% off on 15 values (mark 10%); the changes are 37% off; 6 of 6 go the right way. This met our marks.", "The steepest slope of a uniform reversal's energy against its polarisation, in stress-free cells, against alloy films' coercive fields: 4.0 times as large on 9 values (mark 50%). This missed our marks. In clamped AlScN it's 6 times. Films switch by nuclei and moving walls.", "That slope's relative changes, against those of coercive fields: the changes are 39% off; 12 of 14 go the right way. This met our marks.", "Barriers have no measured values. Other dopants weren't checked, nor the effects of vacancies.", "VASP's r²SCAN+rVV10 differs by 1% on 6 barriers (of 228 meV per formula unit on average).", "In undoped crystals, on 24 barriers (of 409 meV per formula unit on average), the differences from the RPA are 3% for r²SCAN+rVV10, 4% for r²SCAN, 8% for PBEsol, 4% for LDA and 2% for HSE06.", "The free path is searched twice, the second time harder, and the lower sound one is kept. ", "Our DFT code warns that the Berry phases' mesh is coarse, but 2×2×4 k-points changed 7 polarisations by 0.2% at most.", "Another quasi-random arrangement of the dopants changed 12 uniform barriers by 4% on average, and 19 meV per formula unit at most."], "starting_state": {"r²SCAN+rVV10": {"a_A": 3.194, "c_A": 5.184, "c_over_a": 1.623, "mean_u": 0.3778, "least_and_most_buckling_of_a_column_A": [0.55, 0.68], "volume_per_cation_site_A3": 22.91, "by_element": {"Ga": {"coordination": 3.9, "bond_A": 1.944, "bader_charge_e": 1.66}, "Mg": {"coordination": 3.9, "bond_A": 2.037, "bader_charge_e": 1.7}, "Mo": {"coordination": 4.0, "bond_A": 1.871, "bader_charge_e": 2.26}, "N": {"coordination": 3.9, "bond_A": 1.948, "bader_charge_e": -1.68}}}, "gap_eV": {"r²SCAN+rVV10": 1.26, "HSE06": 2.02}}, "uniform_reversal": {"by the layered hexagonal structure": {"motion": "Each buckled layer flattens, and buckles the other way.", "barrier_meV_per_formula_unit": {"r²SCAN+rVV10": 411.8, "r²SCAN": 418.8, "PBEsol": 391.2, "LDA": 405.1, "HSE06": 414.9}, "polarisation_uC_per_cm2": {"r²SCAN+rVV10": 132.5, "r²SCAN": 131.9, "PBEsol": 132.1, "LDA": 134.8}, "steepest_slope_as_a_field_there_and_back_MV_per_cm": {"r²SCAN+rVV10": [35.9, 37.1], "r²SCAN": [35.6, 36.4], "PBEsol": [34.3, 35.4], "LDA": [35.5, 36.9]}, "reversed_state's_energy_meV_per_formula_unit": {"r²SCAN+rVV10": -3.2, "r²SCAN": -3.2, "PBEsol": -3.2, "LDA": -3.3}, "r²SCAN+rVV10": {"anions'_mean_travel_against_the_cations_A": 1.268, "effective_charge_of_an_anion_over_that_travel_e": -2.99, "images": {"charge_switched_uC_per_cm2": [0.0, 6.7, 17.7, 35.6, 62.3, 96.1, 134.0, 170.3, 202.8, 229.1, 247.2, 258.2, 265.0], "energy_meV_per_formula_unit": [0.0, 21.5, 77.6, 162.5, 270.1, 370.3, 412.2, 372.8, 275.7, 166.1, 77.3, 18.9, -3.2], "largest_force_left_eV_per_A": 0.06}}, "top": {"r²SCAN+rVV10": {"a_A": 3.321, "c_A": 4.671, "c_over_a": 1.407, "mean_u": 0.501, "least_and_most_buckling_of_a_column_A": [-0.02, 0.0], "volume_per_cation_site_A3": 22.3, "by_element": {"Ga": {"coordination": 3.6, "bond_A": 1.946, "bader_charge_e": 1.7}, "Mg": {"coordination": 4.1, "bond_A": 2.063, "bader_charge_e": 1.71}, "Mo": {"coordination": 3.8, "bond_A": 1.892, "bader_charge_e": 2.28}, "N": {"coordination": 3.6, "bond_A": 1.95, "bader_charge_e": -1.71}}}, "gap_eV": {"r²SCAN+rVV10": 1.19, "HSE06": 1.9}}}}, "lowest_free_path_found": {"search": "PET-MAD relaxed 10 paths, towards 1 reversed state. The one that was kept, by its r²SCAN+rVV10 top, began as the route by the layered hexagonal structure, taken by single columns. It has 20 high summits in PET-MAD, of which r²SCAN+rVV10 refined 1.", "barrier_meV_per_formula_unit": {"r²SCAN+rVV10": 107.1, "r²SCAN": 101.4, "PBEsol": 100.4, "LDA": 107.4, "HSE06": 97.8}, "r²SCAN+rVV10": {"barrier_eV_per_cell": 5.14, "barrier_over_the_lowest_uniform_one": 0.26, "columns_at_the_top": {"under a fifth of the way": 8, "on their way": 1, "over four fifths of the way": 15}}, "top": {"r²SCAN+rVV10": {"a_A": 3.207, "c_A": 5.264, "c_over_a": 1.641, "mean_u": 0.5364, "least_and_most_buckling_of_a_column_A": [-0.71, 0.69], "volume_per_cation_site_A3": 23.44, "by_element": {"Ga": {"coordination": 3.9, "bond_A": 1.94, "bader_charge_e": 1.67}, "Mg": {"coordination": 3.9, "bond_A": 2.045, "bader_charge_e": 1.7}, "Mo": {"coordination": 4.0, "bond_A": 1.869, "bader_charge_e": 2.27}, "N": {"coordination": 3.9, "bond_A": 1.944, "bader_charge_e": -1.68}}}, "gap_eV": {"r²SCAN+rVV10": 1.33, "HSE06": 2.07}}}, "changes": {"from": "GaN, stress-free", "the barrier to uniform reversal by the layered hexagonal structure, in meV per formula unit": {"r²SCAN+rVV10": -78.4, "r²SCAN": -76.6, "PBEsol": -76.9, "LDA": -81.9, "HSE06": -74.8, "methods_agree_on_the_sign": "yes"}, "the barrier on the lowest free path found, in meV per formula unit": {"r²SCAN+rVV10": -19.1, "r²SCAN": -18.6, "PBEsol": -18.1, "LDA": -19.2, "HSE06": -18.6, "methods_agree_on_the_sign": "yes"}, "the polarisation that reverses by the layered hexagonal structure, in μC/cm²": {"r²SCAN+rVV10": -1.7, "r²SCAN": -1.6, "PBEsol": -1.6, "LDA": -1.8, "methods_agree_on_the_sign": "yes"}}, "r²SCAN+rVV10_structure_at_the_top_by_the_layered_hexagonal_structure": {"cell_A": [[9.962, 0.0, 0.0], [0.0, 11.503, 0.0], [0.0, 0.0, 9.342]], "fractional_positions": {"Ga": "0.0025 0.9986 0.9694; 0.1688 0.2515 0.9645; 0.0017 0.1660 0.2162; 0.1641 0.4162 0.2290; 0.9968 0.9990 0.4690; 0.1629 0.2510 0.4734; 0.0001 0.1647 0.7222; 0.1636 0.4162 0.7097; 0.0022 0.5011 0.9656; 0.1686 0.7507 0.9672; 0.0018 0.6676 0.2166; 0.1668 0.9165 0.2281; 0.9960 0.5010 0.4730; 0.1626 0.7505 0.4711; 0.9982 0.6692 0.7221; 0.1663 0.9169 0.7102; 0.3336 0.9992 0.9676; 0.4977 0.2492 0.9845; 0.3279 0.1646 0.2282; 0.4980 0.4142 0.2270; 0.5027 0.2475 0.4528; 0.3301 0.1640 0.7101; 0.3324 0.5016 0.9836; 0.4981 0.7503 0.9769; 0.3317 0.6706 0.2304; 0.4971 0.9189 0.2282; 0.5036 0.7505 0.4618; 0.3348 0.6722 0.7081; 0.4996 0.9159 0.7102; 0.6640 0.9976 0.9686; 0.8336 0.2494 0.9656; 0.6703 0.1640 0.2166; 0.8376 0.4118 0.2157; 0.6696 0.9980 0.4699; 0.8336 0.2493 0.4732; 0.6693 0.1636 0.7222; 0.8353 0.4160 0.7232; 0.6658 0.5004 0.9919; 0.8332 0.7498 0.9794; 0.8358 0.9187 0.2160; 0.6722 0.5010 0.4451; 0.8332 0.7500 0.4592; 0.6670 0.6718 0.7220; 0.8337 0.9155 0.7228", "Mg": "0.3330 0.9996 0.4709; 0.3328 0.5009 0.4552; 0.6663 0.6692 0.2169", "Mo": "0.5021 0.4166 0.7100", "N": "0.0014 0.0018 0.2157; 0.1665 0.2516 0.2181; 0.9984 0.1654 0.4702; 0.1579 0.4159 0.4759; 0.9995 0.9998 0.7237; 0.1655 0.2500 0.7211; 0.0009 0.1678 0.9691; 0.1693 0.4181 0.9628; 0.9992 0.4990 0.2154; 0.1669 0.7494 0.2183; 0.9980 0.6648 0.4691; 0.1572 0.9142 0.4692; 0.9992 0.5019 0.7244; 0.1653 0.7498 0.7211; 0.0006 0.6671 0.9705; 0.1679 0.9162 0.9699; 0.3314 0.0023 0.2184; 0.4991 0.2484 0.2202; 0.3340 0.1767 0.4761; 0.5112 0.4132 0.4821; 0.3336 0.9993 0.7206; 0.5012 0.2548 0.7206; 0.3347 0.1676 0.9628; 0.4996 0.4163 0.9561; 0.3344 0.4992 0.2219; 0.4925 0.7537 0.2180; 0.3330 0.6739 0.4766; 0.5089 0.9144 0.4685; 0.3407 0.4969 0.7166; 0.5011 0.7508 0.7222; 0.3332 0.6641 0.9619; 0.4990 0.9162 0.9705; 0.6672 0.0004 0.2163; 0.8344 0.2480 0.2190; 0.6669 0.1657 0.4740; 0.8319 0.4160 0.4772; 0.6666 0.9995 0.7233; 0.8334 0.2496 0.7209; 0.6644 0.1678 0.9659; 0.8315 0.4174 0.9627; 0.6664 0.4897 0.2187; 0.8405 0.7541 0.2192; 0.6683 0.6631 0.4755; 0.8332 0.9161 0.4707; 0.6611 0.4981 0.7215; 0.8335 0.7504 0.7205; 0.6664 0.6642 0.9648; 0.8331 0.9170 0.9690"}}, "run_times": ["one route's r²SCAN+rVV10 relaxations and elastic bands in our DFT code, with starts and steps from PET-MAD (96 atoms): 857 s on 8 vCPUs (AMD EPYC 9755).", "a search for paths with PET-MAD, and its r²SCAN+rVV10 saddles in our DFT code, 2 runs (96 atoms): 2,481 to 5,112 s each on 16 vCPUs (Intel Xeon 6975P-C).", "r²SCAN+rVV10 single points in our DFT code, with a search for lower electronic states and Bader charges (96 atoms): 857 s on 8 vCPUs (AMD EPYC 9755).", "the phases, bands and saddle relaxed again in r²SCAN, in our DFT code, with steps from PET-MAD (96 atoms): 719 s on 8 vCPUs (AMD EPYC 9755).", "r²SCAN single points in our DFT code, with a search for lower electronic states (96 atoms): 355 s on 8 vCPUs (AMD EPYC 9755).", "the phases, bands and saddle relaxed again in PBEsol, in our DFT code, with steps from PET-MAD (96 atoms): 420 s on 8 vCPUs (AMD EPYC 9755).", "PBEsol single points in our DFT code, with a search for lower electronic states (96 atoms): 104 s on 8 vCPUs (AMD EPYC 9755).", "the phases, bands and saddle relaxed again in LDA, in our DFT code, with steps from PET-MAD (96 atoms): 481 s on 8 vCPUs (AMD EPYC 9755).", "LDA single points in our DFT code, with a search for lower electronic states (96 atoms): 123 s on 8 vCPUs (AMD EPYC 9755).", "HSE06 single points in our DFT code, with a search for lower electronic states (96 atoms): 132 s on one H100.", "r²SCAN+rVV10 single points in our DFT code, with a search for lower electronic states and Berry phases (96 atoms): 463 s on 8 vCPUs (AMD EPYC 9755).", "r²SCAN single points in our DFT code, with a search for lower electronic states and Berry phases (96 atoms): 593 s on 8 vCPUs (AMD EPYC 9755).", "PBEsol single points in our DFT code, with a search for lower electronic states and Berry phases (96 atoms): 155 s on 8 vCPUs (AMD EPYC 9755).", "LDA single points in our DFT code, with a search for lower electronic states and Berry phases (96 atoms): 199 s on 8 vCPUs (AMD EPYC 9755)."]}